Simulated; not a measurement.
{"formula": "Ti8PdCu3", "space_group": "P4/mmm", "property": "optical response and colour of a metal", "method": {"name": "r²SCAN", "program": "dft", "known_error": "In our tests on 21 metals, its reflectance near 633 nm missed the measured one by 4 percentage points in the median, but by 19 to 28 in copper, TiN and AuAl₂, and in an earlier test by 38 in VN."}, "notes": ["The spectrum is that of independent particles, without local fields or spin–orbit coupling. The free electrons' damping isn't calculated, but taken as 0.1 eV. The transitions between bands are smeared by 0.1 eV, and their lifetimes, which would smooth peaks and dips, are left out.", "A reflectance is a flat surface's at normal incidence, and the colour is that of its mirror reflection in daylight. They and ε are means over polarisations. The film is free-standing and has that mean ε, and the sunlight is AM1.5G. The sphere is far smaller than the wavelength, and a value for a range is a mean over photon energy.", "r²SCAN puts the filled d bands of Cu too high, so any transitions from them begin too low, in a true metal by some tenths of an eV.", "The lowest plasmon is taken as the first energy at which ε₁ rises through zero with an ε₂ under 2, or under 5 if that zero is sharp. The strongest peak of energy loss can lie far higher. Over 8 eV ε₁ often grazes zero, so the plasmon can be many eV wide, and another zero could have counted. Its energy hasn't been tested against measurement."], "values": {"unscreened_plasma_energy_of_free_electrons_eV": 3.0, "least_unscreened_plasma_energy_over_polarisations_eV": 1.99, "polarisation_of_plasmon_and_onset": "across c", "lowest_plasmon_eV": 14.5, "interband_onset_eV": null, "reflectance_percent": {"450 nm": 57, "550 nm": 63, "633 nm": 63, "650 nm": 62}, "permittivity_at_633_nm": {"ε1": -3.1, "ε2": 32}, "interband_ε2": {"0.5 eV": 66, "0.75 eV": 50, "1 eV": 34, "1.25 eV": 33, "1.5 eV": 32, "2 eV": 31, "3 eV": 11, "5 eV": 7.4}, "plasmonic_quality_−ε1/ε2_at_633_nm": 0.1, "colour_CIELAB": {"L*": 83, "a*": -3, "b*": 5, "C*": 5}, "sunlight_absorbed_by_an_opaque_piece_percent": 40, "daylight_through_a_10_nm_film_percent": 16, "width_of_hyperbolic_range_eV": 0.0, "absorption_of_a_small_sphere_in_water_um2_per_um3": {"400 to 700 nm": 15, "700 to 1350 nm": 3.9}, "mean_interband_ε2_from_800_to_2500_nm": 41}, "structure": {"cell": {"a": 2.927, "c": 21.574}, "sites": [["Ti", "2g", 0, 0, 0.1733], ["Ti", "2g", 0, 0, 0.3327], ["Ti", "2h", 0.5, 0.5, 0.0858], ["Ti", "2h", 0.5, 0.5, 0.4205], ["Pd", "1a", 0, 0, 0], ["Cu", "1b", 0, 0, 0.5], ["Cu", "2h", 0.5, 0.5, 0.2526]], "relaxed_in": "r²SCAN", "starting_structure": "a calculated one, made by putting other elements into a structure from the Materials Project or the Crystallography Open Database and relaxing it with the learned potential PET-OMat"}, "ground_state": {"method": "r²SCAN", "program": "dft", "energy_above_hull_meV_per_atom": 4, "magnetic_order": "none"}, "notes_on_the_results": {"notes": ["The free electrons' plasma energy is 3.00 eV (3.4 across c and 2.0 along c). The plasmon is given for light polarised across c, where the crystal conducts best. That polarisation's ε₁ first rises through zero at 0.51 eV, but with an ε₂ of 57 that is too damped to count as a plasmon. The lowest zero that is sharp, or has little loss, is the plasmon at 14.50 eV. By axis, the lowest plasmons are: none under 8 eV (a zero at 0.51 eV is too damped) across c and 7.88 eV (a zero at 1.21 eV is too damped) along c.", "Up to 8 eV, the mean ε₂ of the transitions between bands has a local peak of 15 at 3.7 eV. For light polarised across c, the ε₂ of the transitions between bands is already over 1 at 0.3 eV, the lowest energy that is looked at, so no onset is given. A clear window, in which it stays under 1 just above the plasmon, is looked for only where the plasmon lies under 5 eV.", "Between 0.5 and 5 eV, a small sphere of it in water absorbs with its most prominent peak at 3.00 eV, where its cross-section for each volume is 29 μm² per μm³ and ε is −0.61 + 8.3i for the polarisation that absorbs most. By 5 eV that cross-section has risen further, to 72. The sphere's plasmon needs ε₁ near −3.5 and a small ε₂.", "From 0.51 eV to 1.21 eV, ε₁ is negative for one polarisation and positive for another, and that is the widest of several such stretches. But to count as hyperbolic it has to be larger in size than ε₂ in both, and no such range is 0.05 eV wide. Within that stretch it comes nearest at 1.00 eV, where ε is 13 + 33i across c and −13 + 39i along c."]}, "run_times": {"this_property": ["r²SCAN single point with independent-particle optics (12 atoms, 324 k-points, 190 bands, k·p interpolation between the k-points): 3.2 min on 4 vCPUs (AMD EPYC)."]}}